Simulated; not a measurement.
{"material": "Hf on InP(001)", "family": "semiconductors under one contact", "design": {"semiconductor": "InP", "face": "(001)", "contact": "Hf"}, "name": "Hf on InP(001)", "semiconductor": "InP", "semiconductor_face": "(001)", "contact": "Hf", "contact_structure": "hcp", "contact_space_group": "P6_3/mmc", "spin": "none, so any magnetic order is left out", "terminating_element": null, "segregated_element": null, "method": "Periodic cells of alternating semiconductor and contact, each with two interfaces and its own orientation of the contact, which takes the strain. The learned potential PET-MAD chose each cell's endings and arrangement. Our DFT code then relaxed all but the semiconductor's middle in r²SCAN (PAW, 480 eV). A barrier joins r²SCAN's Fermi level to the bulk's HSE06 band edges through the electrostatic potential in that middle, with spin–orbit coupling in the valence edge. It and the interface energy are means of the cell's two interfaces. The interface energy is against the bulk semiconductor and the strained contact, whose strain energy is the learned potential's, at the chemical potentials given, which are in the middle of any range that is left free, and against the pure element for any added atoms. That with no reservoir has each cell at the potentials that favour it least, of those that the two crystals allow. A relaxation has settled once its forces are under 0.12 eV/Å and the next step promises under 0.03 eV, or once they are under 0.35 eV/Å and two steps have gained under 0.03 eV.", "check_against_measurements": {"summary": "The calculated electron barriers were compared with 84 published values, for cleanly laid metals and a few silicides on 16 semiconductors, and their difference between two semiconductors under one contact was 0.42 eV off (root mean square), or 0.38 eV without two partly finished cases. Diamond, SiC, GaN and ZnO were then set aside, as their barriers had been 0.6 to 1.2 eV off in separate checks of changing the contact, and on the other eleven it was 0.30 eV off, against 0.58 eV for predicting none, with barriers that were 0.16 eV too low on average, and nearly 0.4 eV on ZnS, ZnTe and CdTe. The difference between two contacts on one III–V crystal was worse than predicting none, and so was that between two nitrides or other such compounds on Si or Ge. On Ge, counting a later comparison, six of the seven contacts that were calculated under 0.35 eV measure 0.49 to 0.60. The ordered alloys, InAs, GaSb, AlSb, AlP, BP, BAs, BeTe, CdSe, the polar faces of CdS, compound contacts on any of these but Si and Ge, hole barriers, interface energies and the effect of changing the face are unchecked.", "properties": {"electron barrier": {"bar": "missed, with an error in a change of 0.42 eV, against a bar of 0.40 and 1.50 for predicting no change, once two partly finished cases are counted", "least_change_taken_as_resolved": "0.45 eV"}}, "failed": {"a barrier's change between two contacts on one III–V crystal": "an error in a change of 0.22 eV, against a bar of 0.40 and 0.17 for predicting no change", "a barrier's change between two nitrides or other such compounds on Si or Ge": "an error in a change of 0.36 eV, against a bar of 0.40 and 0.26 for predicting no change"}}, "notes": ["every interface is clean and at 0 K; the search lets the outer 3 to 4 Å of each crystal mix, which for a reactive metal can take up most or all of the contact, as that may be only 11 Å thick", "the search is short and can miss the lowest arrangement, and the barriers have no image lowering or band bending", "the k-mesh is shifted to leave out the zone's centre, so states at a band's very edge aren't sampled; a negative barrier means that the Fermi level lies in the band, and its size is rough", "VASP supplied the band edges' small steps from the k-mesh to the true extrema, and the spin–orbit shift"], "caution": "Some of these results are doubtful; see the notes after them.", "electron_barrier_eV": 0.29, "hole_barrier_eV": 1.04, "hse06_band_gap_eV": 1.34, "interface_energy_J_per_m2": -1.25, "interface_energy_with_no_reservoir_J_per_m2": -1.0, "values_are": "means over the cells", "cells_without_a_result": 0, "barrier_standard_error_eV": 0.15, "barrier_standard_error_is": "from the difference between a cell's two interfaces", "chemical_potentials_against_the_elements_eV": {"In": -0.38, "P": -0.38, "Hf": 0.0}, "cells": [{"contact_face": "(0001)", "contact_strains_percent": [2.6, -4.2], "area_angstrom2": 104.6, "formula": "Hf81In48P56", "electron_barrier_eV": 0.15, "hole_barrier_eV": 1.18, "interface_energy_J_per_m2": -1.29, "rough_electron_barriers_at_the_semiconductors_upper_and_lower_faces_from_the_field_in_its_middle_eV": [0.31, 0.0], "k_mesh": [4, 2, 1], "largest_force_eV_per_angstrom": 0.059, "relaxation_settled": true, "thickest_mixed_layer_angstrom": 3.5, "contact_atoms": 81, "contact_atoms_over_3.6_angstrom_from_the_semiconductors": 37, "structure_from_the_learned_potential": {"lattice_angstrom": [[4.174, 8.349, 0.0], [-8.349, 8.349, 0.0], [-3.698, -1.717, 41.502]], "species": ["Hf", "Hf", "Hf", "Hf", "Hf", "Hf", "Hf", "Hf", "Hf", "Hf", "Hf", "Hf", "P", "P", "P", "P", "P", "Hf", "Hf", "Hf", "Hf", "Hf", "Hf", "Hf", "Hf", "Hf", "Hf", "P", "P", "Hf", "In", "In", "In", "In", "In", "In", "P", "P", "P", "P", "P", "P", "In", "In", "In", "In", "In", "In", "P", "P", "P", "P", "P", "P", "In", "In", "In", "In", "In", "In", "P", "P", "P", "P", "P", "P", "In", "In", "In", "In", "In", "In", "P", "P", "P", "P", "P", "P", "In", "In", "In", "In", "In", "In", "P", "P", "P", "P", "P", "P", "In", "In", "In", "In", "In", "In", "P", "P", "P", "P", "P", "P", "In", "In", "In", "In", "In", "In", "P", "P", "P", "P", "P", "P", "In", "In", "In", "In", "In", "In", "Hf", "P", "P", "Hf", "Hf", "Hf", "Hf", "Hf", "Hf", "Hf", "Hf", "Hf", "P", "P", "P", "P", "P", "Hf", "Hf", "Hf", "Hf", "Hf", "Hf", "Hf", "Hf", "Hf", "Hf", "Hf", "Hf", "Hf", "Hf", "Hf", "Hf", "Hf", "Hf", "Hf", "Hf", "Hf", "Hf", "Hf", "Hf", "Hf", "Hf", "Hf", "Hf", "Hf", "Hf", "Hf", "Hf", "Hf", "Hf", "Hf", "Hf", "Hf", "Hf", "Hf", "Hf", "Hf", "Hf", "Hf", "Hf", "Hf", "Hf", "Hf", "Hf"], "cartesian_positions_angstrom": [[1.66, 4.451, -16.08], [-1.214, 4.427, -15.895], [0.77, 1.426, -15.791], [-6.082, 6.922, -15.679], [-3.742, 12.654, -15.526], [3.236, 6.992, -15.619], [-4.601, 9.733, -15.738], [-4.196, 4.478, -15.648], [-2.824, 7.148, -15.466], [0.184, 7.204, -15.422], [1.875, 9.973, -15.352], [-1.661, 10.215, -15.128], [-5.93, 11.311, -14.151], [0.145, 9.174, -13.73], [3.809, 8.718, -13.692], [-1.814, 12.651, -13.755], [-3.544, 8.839, -13.444], [-3.435, 14.689, -13.13], [-1.635, 5.305, -13.231], [-0.078, 2.844, -13.165], [-6.143, 8.993, -13.06], [2.038, 5.281, -13.168], [-4.435, 6.392, -12.932], [0.328, 11.488, -12.738], [-3.807, 11.276, -12.613], [1.873, 8.405, -12.127], [-1.495, 8.312, -12.076], [0.206, 6.423, -11.776], [-4.48, 13.389, -11.266], [-4.255, 8.674, -10.662], [-6.663, 10.681, -10.62], [-2.994, 5.735, -10.537], [-6.161, 6.216, -10.401], [-1.604, 10.785, -10.436], [-1.6, 2.623, -10.627], [1.917, 5.96, -9.832], [-2.059, 8.389, -9.258], [2.13, 8.423, -9.219], [-6.181, 8.444, -8.941], [-2.074, 12.6, -8.749], [-2.122, 4.19, -8.714], [-6.4, 12.205, -8.557], [-0.042, 0.018, -7.517], [-0.112, 4.204, -7.17], [0.013, 8.387, -7.606], [-0.037, 12.479, -7.271], [-4.097, 8.35, -7.389], [-4.171, 12.482, -7.346], [-0.03, 2.012, -5.894], [0.001, 6.388, -5.928], [-0.005, 10.346, -5.923], [-4.149, 6.282, -5.912], [-4.148, 10.402, -5.889], [-4.18, 14.644, -5.968], [-6.262, 6.262, -4.428], [-6.262, 10.436, -4.428], [2.087, 6.262, -4.428], [-2.087, 2.087, -4.428], [-2.087, 6.262, -4.428], [-2.087, 10.436, -4.428], [-6.262, 8.349, -2.952], [2.087, 4.174, -2.952], [2.087, 8.349, -2.952], [-2.087, 4.174, -2.952], [-2.087, 8.349, -2.952], [-2.087, 12.524, -2.952], [0.0, 12.524, -1.476], [-4.174, 8.349, -1.476], [-4.174, 12.524, -1.476], [0.0, 0.0, -1.476], [0.0, 4.174, -1.476], [0.0, 8.349, -1.476], [-4.174, 6.262, 0.0], [-4.174, 10.436, 0.0], [-4.174, 14.611, 0.0], [0.0, 2.087, 0.0], [0.0, 6.262, 0.0], [0.0, 10.436, 0.0], [-2.087, 2.087, 1.476], [-2.087, 6.262, 1.476], [-2.087, 10.436, 1.476], [-2.087, 14.611, 1.476], [-6.262, 10.436, 1.476], [2.087, 6.262, 1.476], [-2.087, 4.174, 2.952], [-2.087, 8.349, 2.952], [-2.087, 12.524, 2.952], [-6.262, 8.349, 2.952], [2.087, 4.174, 2.952], [2.087, 8.349, 2.952], [0.0, 0.0, 4.428], [0.0, 4.174, 4.428], [0.0, 8.349, 4.428], [-4.174, 4.174, 4.428], [-4.174, 8.349, 4.428], [-4.174, 12.524, 4.428], [0.009, 2.092, 5.917], [0.023, 6.273, 5.879], [0.04, 10.442, 5.948], [-4.237, 6.228, 5.879], [-4.212, 10.452, 5.92], [-4.147, 14.605, 5.927], [-2.08, 14.581, 7.447], [-6.285, 10.438, 7.442], [2.102, 6.342, 7.369], [-2.033, 2.121, 7.454], [-2.117, 6.208, 7.251], [-2.103, 10.413, 7.346], [-2.259, 8.274, 8.675], [-6.241, 8.327, 8.917], [1.986, 4.258, 8.858], [2.23, 8.43, 8.974], [-1.925, 4.248, 8.902], [-2.041, 12.394, 8.993], [-0.071, 7.818, 9.852], [-4.328, 13.323, 10.14], [-4.19, 7.835, 10.379], [-3.903, 4.704, 10.374], [0.064, 4.942, 10.495], [-3.994, 16.29, 10.596], [-2.154, 11.676, 11.534], [-1.044, 9.403, 11.688], [-4.571, 11.297, 12.312], [2.357, 9.15, 12.525], [-4.771, 6.094, 12.799], [-0.219, 7.196, 12.817], [-6.274, 9.417, 12.837], [-1.717, 4.099, 12.894], [-3.885, 13.904, 13.004], [-3.151, 8.954, 13.068], [1.573, 4.25, 13.133], [0.092, 10.665, 13.555], [2.256, 6.857, 13.671], [-2.429, 6.454, 13.748], [-0.04, 2.18, 13.667], [-1.697, 12.415, 14.057], [-6.571, 7.291, 14.043], [-4.074, 11.291, 14.966], [4.047, 8.292, 15.287], [-0.501, 5.411, 15.513], [-3.668, 5.054, 15.557], [0.912, 8.314, 15.568], [-1.874, 2.594, 15.586], [-5.093, 8.447, 15.729], [-2.058, 8.037, 15.786], [-5.641, 13.77, 15.806], [-6.984, 11.037, 15.802], [-2.563, 13.938, 15.918], [-1.174, 10.822, 16.166], [-6.738, 9.144, 18.228], [-4.972, 6.509, 18.212], [-3.35, 3.535, 18.243], [2.652, 9.13, 18.103], [-4.043, 14.823, 18.301], [-2.303, 12.198, 18.46], [-0.465, 8.994, 18.338], [1.153, 6.336, 18.186], [-5.268, 11.898, 18.125], [-3.494, 9.311, 18.254], [-1.95, 6.272, 18.247], [-0.181, 3.598, 18.21], [-6.978, 10.997, 20.773], [-5.176, 8.276, 20.861], [-3.536, 5.445, 20.76], [-1.784, 2.624, 20.693], [-4.155, 16.596, 20.747], [-2.412, 13.902, 20.882], [-0.739, 10.943, 20.756], [1.088, 8.162, 20.735], [-5.57, 13.741, 20.763], [-3.857, 11.031, 20.783], [-2.082, 8.177, 20.857], [-0.401, 5.431, 20.759], [-6.708, 9.128, 23.43], [-5.051, 6.493, 23.504], [-3.419, 3.757, 23.172], [2.684, 9.122, 23.193], [-4.029, 14.662, 23.309], [-2.305, 12.02, 23.277], [-0.407, 9.168, 23.329], [1.226, 6.327, 23.252], [-5.422, 11.86, 23.298], [-3.533, 9.155, 23.509], [-1.908, 6.416, 23.46], [-0.184, 3.593, 23.228]]}, "structure_relaxed_in_r2scan": {"lattice_angstrom": [[4.174, 8.349, 0.0], [-8.349, 8.349, 0.0], [-3.672, -1.685, 41.445]], "species": ["Hf", "Hf", "Hf", "Hf", "Hf", "Hf", "Hf", "Hf", "Hf", "Hf", "Hf", "Hf", "P", "P", "P", "P", "P", "Hf", "Hf", "Hf", "Hf", "Hf", "Hf", "Hf", "Hf", "Hf", "Hf", "P", "P", "Hf", "In", "In", "In", "In", "In", "In", "P", "P", "P", "P", "P", "P", "In", "In", "In", "In", "In", "In", "P", "P", "P", "P", "P", "P", "In", "In", "In", "In", "In", "In", "P", "P", "P", "P", "P", "P", "In", "In", "In", "In", "In", "In", "P", "P", "P", "P", "P", "P", "In", "In", "In", "In", "In", "In", "P", "P", "P", "P", "P", "P", "In", "In", "In", "In", "In", "In", "P", "P", "P", "P", "P", "P", "In", "In", "In", "In", "In", "In", "P", "P", "P", "P", "P", "P", "In", "In", "In", "In", "In", "In", "Hf", "P", "P", "Hf", "Hf", "Hf", "Hf", "Hf", "Hf", "Hf", "Hf", "Hf", "P", "P", "P", "P", "P", "Hf", "Hf", "Hf", "Hf", "Hf", "Hf", "Hf", "Hf", "Hf", "Hf", "Hf", "Hf", "Hf", "Hf", "Hf", "Hf", "Hf", "Hf", "Hf", "Hf", "Hf", "Hf", "Hf", "Hf", "Hf", "Hf", "Hf", "Hf", "Hf", "Hf", "Hf", "Hf", "Hf", "Hf", "Hf", "Hf", "Hf", "Hf", "Hf", "Hf", "Hf", "Hf", "Hf", "Hf", "Hf", "Hf", "Hf", "Hf"], "cartesian_positions_angstrom": [[1.61, 4.396, -16.035], [-1.299, 4.416, -15.841], [0.764, 1.348, -15.766], [-6.124, 6.918, -15.697], [-3.739, 12.641, -15.562], [3.201, 6.969, -15.625], [-4.6, 9.734, -15.734], [-4.288, 4.483, -15.682], [-2.852, 7.117, -15.442], [0.148, 7.213, -15.472], [1.861, 9.91, -15.404], [-1.655, 10.171, -15.147], [-5.954, 11.252, -14.134], [0.166, 9.166, -13.707], [3.773, 8.663, -13.681], [-1.83, 12.575, -13.722], [-3.54, 8.809, -13.428], [-3.498, 14.602, -13.141], [-1.542, 5.348, -13.137], [-0.132, 2.813, -13.2], [-6.176, 8.915, -13.034], [1.94, 5.207, -13.095], [-4.459, 6.382, -12.922], [0.389, 11.51, -12.768], [-3.83, 11.235, -12.638], [1.904, 8.476, -12.031], [-1.492, 8.353, -12.03], [0.255, 6.511, -11.701], [-4.513, 13.288, -11.247], [-4.244, 8.698, -10.647], [-6.633, 10.798, -10.706], [-2.982, 5.845, -10.513], [-6.144, 6.288, -10.458], [-1.668, 10.822, -10.457], [-1.579, 2.749, -10.672], [2.004, 6.011, -9.798], [-2.061, 8.446, -9.191], [2.167, 8.451, -9.171], [-6.178, 8.509, -8.944], [-2.074, 12.666, -8.78], [-2.114, 4.255, -8.729], [-6.404, 12.227, -8.566], [-0.007, 0.025, -7.498], [-0.112, 4.206, -7.176], [0.05, 8.37, -7.601], [-0.037, 12.487, -7.305], [-4.112, 8.352, -7.392], [-4.163, 12.487, -7.357], [-0.026, 2.027, -5.88], [0.0, 6.381, -5.913], [-0.006, 10.358, -5.931], [-4.154, 6.276, -5.907], [-4.149, 10.411, -5.886], [-4.178, 14.642, -5.953], [-6.262, 6.262, -4.428], [-6.262, 10.436, -4.428], [2.087, 6.262, -4.428], [-2.087, 2.087, -4.428], [-2.087, 6.262, -4.428], [-2.087, 10.436, -4.428], [-6.262, 8.349, -2.952], [2.087, 4.174, -2.952], [2.087, 8.349, -2.952], [-2.087, 4.174, -2.952], [-2.087, 8.349, -2.952], [-2.087, 12.524, -2.952], [0.0, 12.524, -1.476], [-4.174, 8.349, -1.476], [-4.174, 12.524, -1.476], [0.0, 0.0, -1.476], [0.0, 4.174, -1.476], [0.0, 8.349, -1.476], [-4.174, 6.262, 0.0], [-4.174, 10.436, 0.0], [-4.174, 14.611, 0.0], [0.0, 2.087, 0.0], [0.0, 6.262, 0.0], [0.0, 10.436, 0.0], [-2.087, 2.087, 1.476], [-2.087, 6.262, 1.476], [-2.087, 10.436, 1.476], [-2.087, 14.611, 1.476], [-6.262, 10.436, 1.476], [2.087, 6.262, 1.476], [-2.087, 4.174, 2.952], [-2.087, 8.349, 2.952], [-2.087, 12.524, 2.952], [-6.262, 8.349, 2.952], [2.087, 4.174, 2.952], [2.087, 8.349, 2.952], [0.0, 0.0, 4.428], [0.0, 4.174, 4.428], [0.0, 8.349, 4.428], [-4.174, 4.174, 4.428], [-4.174, 8.349, 4.428], [-4.174, 12.524, 4.428], [0.004, 2.087, 5.917], [0.018, 6.273, 5.866], [0.03, 10.435, 5.932], [-4.24, 6.232, 5.867], [-4.192, 10.444, 5.91], [-4.142, 14.603, 5.914], [-2.076, 14.566, 7.452], [-6.267, 10.423, 7.426], [2.1, 6.324, 7.353], [-2.057, 2.087, 7.454], [-2.122, 6.207, 7.247], [-2.091, 10.388, 7.371], [-2.241, 8.246, 8.709], [-6.254, 8.313, 8.91], [2.003, 4.243, 8.831], [2.212, 8.38, 8.968], [-1.938, 4.228, 8.862], [-2.016, 12.398, 8.996], [-0.065, 7.709, 9.912], [-4.338, 13.305, 10.165], [-4.211, 7.857, 10.405], [-3.875, 4.731, 10.384], [0.046, 4.714, 10.514], [-4.004, 16.333, 10.602], [-2.107, 11.702, 11.569], [-0.971, 9.431, 11.702], [-4.551, 11.32, 12.296], [2.307, 9.228, 12.506], [-4.741, 6.077, 12.807], [-0.216, 7.198, 12.852], [-6.269, 9.471, 12.849], [-1.765, 4.155, 12.986], [-3.908, 13.939, 12.981], [-3.11, 8.974, 13.048], [1.551, 4.303, 13.169], [0.046, 10.645, 13.679], [2.303, 6.953, 13.638], [-2.436, 6.511, 13.804], [-0.072, 2.162, 13.71], [-1.742, 12.421, 14.079], [-6.556, 7.318, 14.014], [-4.175, 11.309, 14.917], [4.063, 8.308, 15.302], [-0.479, 5.401, 15.595], [-3.661, 5.069, 15.602], [0.97, 8.271, 15.656], [-1.913, 2.579, 15.646], [-5.067, 8.443, 15.753], [-2.016, 8.054, 15.849], [-5.665, 13.825, 15.784], [-7.013, 11.07, 15.814], [-2.554, 13.964, 15.927], [-1.328, 10.839, 16.202], [-6.72, 9.155, 18.209], [-4.958, 6.537, 18.229], [-3.362, 3.563, 18.262], [2.692, 9.13, 18.121], [-4.044, 14.864, 18.258], [-2.282, 12.25, 18.543], [-0.424, 9.02, 18.35], [1.153, 6.357, 18.172], [-5.192, 11.903, 18.051], [-3.443, 9.313, 18.283], [-1.949, 6.273, 18.272], [-0.187, 3.629, 18.22], [-6.981, 11.001, 20.753], [-5.146, 8.297, 20.864], [-3.575, 5.47, 20.766], [-1.806, 2.615, 20.689], [-4.122, 16.584, 20.738], [-2.436, 13.968, 20.886], [-0.755, 10.927, 20.773], [1.113, 8.146, 20.748], [-5.578, 13.742, 20.695], [-3.88, 11.054, 20.752], [-2.057, 8.158, 20.855], [-0.417, 5.435, 20.771], [-6.662, 9.167, 23.388], [-5.05, 6.567, 23.518], [-3.43, 3.832, 23.206], [2.725, 9.12, 23.185], [-4.016, 14.665, 23.325], [-2.302, 12.1, 23.282], [-0.351, 9.171, 23.328], [1.25, 6.299, 23.235], [-5.447, 11.918, 23.221], [-3.485, 9.193, 23.445], [-1.885, 6.442, 23.431], [-0.196, 3.617, 23.214]]}}, {"contact_face": "(10-11)", "contact_strains_percent": [0.0, -5.4], "area_angstrom2": 52.3, "formula": "Hf36In24P29", "electron_barrier_eV": 0.37, "hole_barrier_eV": 0.96, "interface_energy_J_per_m2": -1.26, "rough_electron_barriers_at_the_semiconductors_upper_and_lower_faces_from_the_field_in_its_middle_eV": [-0.01, 0.76], "k_mesh": [6, 4, 1], "largest_force_eV_per_angstrom": 0.102, "relaxation_settled": true, "thickest_mixed_layer_angstrom": 3.5, "contact_atoms": 36, "contact_atoms_over_3.6_angstrom_from_the_semiconductors": 14, "structure_from_the_learned_potential": {"lattice_angstrom": [[4.174, 4.174, 0.0], [-8.349, 4.174, 0.0], [2.791, 1.372, 39.49]], "species": ["Hf", "Hf", "Hf", "Hf", "Hf", "Hf", "P", "P", "P", "Hf", "Hf", "Hf", "Hf", "Hf", "P", "P", "In", "In", "In", "P", "P", "P", "In", "In", "In", "P", "P", "P", "In", "In", "In", "P", "P", "P", "In", "In", "In", "P", "P", "P", "In", "In", "In", "P", "P", "P", "In", "In", "In", "P", "P", "P", "In", "In", "In", "P", "P", "P", "Hf", "In", "In", "In", "Hf", "P", "P", "Hf", "Hf", "Hf", "Hf", "Hf", "P", "Hf", "Hf", "Hf", "Hf", "Hf", "Hf", "Hf", "Hf", "Hf", "Hf", "Hf", "Hf", "Hf", "Hf", "Hf", "Hf", "Hf", "Hf"], "cartesian_positions_angstrom": [[2.602, 4.26, -16.558], [-3.015, 7.039, -16.414], [0.016, 5.773, -16.015], [-4.831, 4.524, -15.88], [-2.059, 3.808, -15.86], [0.71, 1.978, -15.644], [-5.143, 6.744, -14.742], [-1.808, 1.697, -14.63], [-0.675, 4.706, -13.598], [-2.871, 6.143, -13.488], [-6.077, 5.015, -13.052], [-3.764, 2.849, -13.029], [1.837, 3.972, -13.101], [-0.529, 2.263, -12.546], [-8.228, 4.053, -12.204], [-3.978, 4.93, -11.572], [-1.678, 6.302, -10.496], [1.965, 2.199, -10.338], [-2.631, 2.074, -10.318], [-2.018, 4.18, -8.917], [2.066, 4.225, -8.787], [-6.285, 4.195, -8.915], [-4.161, 4.204, -7.457], [4.209, 4.17, -7.377], [-0.033, 4.141, -7.324], [-4.173, 6.251, -5.911], [0.002, 2.059, -5.872], [-4.175, 2.116, -5.922], [-2.087, 2.087, -4.428], [-2.087, 6.262, -4.428], [-6.262, 6.262, -4.428], [-2.087, 4.174, -2.952], [-6.262, 4.174, -2.952], [2.087, 4.174, -2.952], [4.174, 4.174, -1.476], [0.0, 4.174, -1.476], [-4.174, 4.174, -1.476], [0.0, 2.087, 0.0], [-4.174, 2.087, 0.0], [-4.174, 6.262, 0.0], [-2.087, 6.262, 1.476], [2.087, 2.087, 1.476], [-2.087, 2.087, 1.476], [-6.262, 4.174, 2.952], [2.087, 4.174, 2.952], [-2.087, 4.174, 2.952], [0.0, 4.174, 4.428], [-4.174, 4.174, 4.428], [0.0, 0.0, 4.428], [-4.237, 2.093, 5.894], [-4.194, 6.275, 5.966], [0.03, 2.069, 5.9], [2.061, 2.118, 7.459], [-2.116, 2.103, 7.243], [-2.11, 6.286, 7.444], [-1.646, 4.088, 8.73], [-6.253, 4.234, 9.014], [2.09, 4.274, 9.036], [-2.237, 2.435, 10.484], [-4.239, 8.098, 10.621], [-0.977, 6.321, 10.696], [0.628, 3.19, 10.934], [-5.622, 5.083, 11.4], [-2.985, 4.713, 11.488], [1.489, 5.39, 12.792], [-3.059, 6.668, 13.137], [-0.144, 1.443, 13.154], [-3.938, 3.366, 13.375], [-0.866, 4.464, 13.421], [2.296, 3.104, 13.615], [-6.138, 4.637, 13.974], [-2.478, 1.421, 15.475], [-3.926, 8.3, 15.768], [-1.135, 6.855, 15.781], [0.158, 2.994, 16.047], [-2.653, 4.351, 16.039], [-5.339, 5.724, 16.215], [-0.364, 5.11, 18.213], [-3.087, 6.518, 18.229], [2.468, 3.747, 18.264], [-1.868, 2.516, 18.476], [-4.606, 3.946, 18.574], [0.94, 1.17, 18.645], [-2.292, 4.623, 20.757], [-5.077, 6.103, 20.761], [0.44, 3.364, 20.718], [-3.888, 2.13, 20.892], [-6.664, 3.477, 20.981], [-1.18, 0.82, 21.21]]}, "structure_relaxed_in_r2scan": {"lattice_angstrom": [[4.174, 4.174, 0.0], [-8.349, 4.174, 0.0], [2.775, 1.351, 39.48]], "species": ["Hf", "Hf", "Hf", "Hf", "Hf", "Hf", "P", "P", "P", "Hf", "Hf", "Hf", "Hf", "Hf", "P", "P", "In", "In", "In", "P", "P", "P", "In", "In", "In", "P", "P", "P", "In", "In", "In", "P", "P", "P", "In", "In", "In", "P", "P", "P", "In", "In", "In", "P", "P", "P", "In", "In", "In", "P", "P", "P", "In", "In", "In", "P", "P", "P", "Hf", "In", "In", "In", "Hf", "P", "P", "Hf", "Hf", "Hf", "Hf", "Hf", "P", "Hf", "Hf", "Hf", "Hf", "Hf", "Hf", "Hf", "Hf", "Hf", "Hf", "Hf", "Hf", "Hf", "Hf", "Hf", "Hf", "Hf", "Hf"], "cartesian_positions_angstrom": [[2.625, 4.296, -16.519], [-3.002, 7.091, -16.418], [0.022, 5.776, -15.994], [-4.802, 4.554, -15.886], [-2.059, 3.839, -15.874], [0.695, 1.982, -15.644], [-5.144, 6.756, -14.713], [-1.792, 1.75, -14.608], [-0.677, 4.718, -13.62], [-2.88, 6.168, -13.461], [-6.07, 4.998, -13.045], [-3.797, 2.878, -12.99], [1.842, 4.015, -13.12], [-0.532, 2.313, -12.473], [-8.244, 4.106, -12.179], [-3.999, 4.977, -11.515], [-1.593, 6.318, -10.475], [2.068, 2.158, -10.353], [-2.696, 2.003, -10.315], [-2.04, 4.156, -8.936], [2.053, 4.181, -8.795], [-6.295, 4.182, -8.893], [-4.167, 4.193, -7.45], [4.192, 4.155, -7.378], [-0.053, 4.117, -7.337], [-4.175, 6.242, -5.901], [-0.001, 2.046, -5.869], [-4.174, 2.095, -5.92], [-2.087, 2.087, -4.428], [-2.087, 6.262, -4.428], [-6.262, 6.262, -4.428], [-2.087, 4.174, -2.952], [-6.262, 4.174, -2.952], [2.087, 4.174, -2.952], [4.174, 4.174, -1.476], [0.0, 4.174, -1.476], [-4.174, 4.174, -1.476], [0.0, 2.087, 0.0], [-4.174, 2.087, 0.0], [-4.174, 6.262, 0.0], [-2.087, 6.262, 1.476], [2.087, 2.087, 1.476], [-2.087, 2.087, 1.476], [-6.262, 4.174, 2.952], [2.087, 4.174, 2.952], [-2.087, 4.174, 2.952], [0.0, 4.174, 4.428], [-4.174, 4.174, 4.428], [0.0, 0.0, 4.428], [-4.227, 2.087, 5.89], [-4.167, 6.265, 5.958], [0.05, 2.068, 5.89], [2.092, 2.089, 7.454], [-2.1, 2.068, 7.236], [-2.08, 6.282, 7.458], [-1.687, 4.04, 8.749], [-6.299, 4.208, 9.019], [2.096, 4.232, 9.037], [-2.265, 2.386, 10.487], [-4.266, 8.07, 10.652], [-0.991, 6.351, 10.783], [0.575, 3.213, 10.898], [-5.672, 5.118, 11.406], [-3.01, 4.716, 11.467], [1.481, 5.443, 12.816], [-3.083, 6.694, 13.136], [-0.16, 1.475, 13.103], [-3.975, 3.419, 13.389], [-0.893, 4.474, 13.436], [2.265, 3.138, 13.636], [-6.181, 4.657, 13.972], [-2.485, 1.442, 15.453], [-3.944, 8.346, 15.795], [-1.162, 6.854, 15.784], [0.151, 3.027, 16.08], [-2.639, 4.327, 16.099], [-5.307, 5.732, 16.206], [-0.374, 5.112, 18.2], [-3.091, 6.55, 18.208], [2.462, 3.769, 18.272], [-1.882, 2.511, 18.496], [-4.603, 3.97, 18.601], [0.964, 1.201, 18.662], [-2.264, 4.656, 20.729], [-5.081, 6.152, 20.74], [0.458, 3.395, 20.715], [-3.862, 2.15, 20.885], [-6.645, 3.519, 20.982], [-1.158, 0.849, 21.178]]}}, {"contact_face": "(0001)", "contact_strains_percent": [6.6, 2.5], "area_angstrom2": 87.1, "formula": "Hf61In40P47", "electron_barrier_eV": 0.35, "hole_barrier_eV": 0.98, "interface_energy_J_per_m2": -1.2, "rough_electron_barriers_at_the_semiconductors_upper_and_lower_faces_from_the_field_in_its_middle_eV": [0.2, 0.5], "k_mesh": [6, 2, 1], "largest_force_eV_per_angstrom": 0.093, "relaxation_settled": true, "thickest_mixed_layer_angstrom": 3.2, "contact_atoms": 61, "contact_atoms_over_3.6_angstrom_from_the_semiconductors": 27, "structure_from_the_learned_potential": {"lattice_angstrom": [[4.174, 4.174, 0.0], [-12.523, 8.349, 0.0], [-2.151, 1.822, 40.917]], "species": ["Hf", "Hf", "Hf", "Hf", "Hf", "Hf", "Hf", "Hf", "Hf", "P", "P", "P", "P", "P", "Hf", "Hf", "Hf", "Hf", "Hf", "Hf", "Hf", "P", "P", "In", "In", "In", "In", "In", "P", "P", "P", "P", "P", "In", "In", "In", "In", "In", "P", "P", "P", "P", "P", "In", "In", "In", "In", "In", "P", "P", "P", "P", "P", "In", "In", "In", "In", "In", "P", "P", "P", "P", "P", "In", "In", "In", "In", "In", "P", "P", "P", "P", "P", "In", "In", "In", "In", "In", "P", "P", "P", "P", "P", "In", "In", "In", "In", "In", "P", "P", "P", "P", "P", "In", "In", "In", "In", "In", "Hf", "P", "Hf", "Hf", "Hf", "Hf", "Hf", "Hf", "Hf", "Hf", "P", "P", "P", "P", "Hf", "Hf", "Hf", "Hf", "Hf", "Hf", "Hf", "Hf", "Hf", "Hf", "Hf", "Hf", "Hf", "Hf", "Hf", "Hf", "Hf", "Hf", "Hf", "Hf", "Hf", "Hf", "Hf", "Hf", "Hf", "Hf", "Hf", "Hf", "Hf", "Hf", "Hf", "Hf", "Hf", "Hf", "Hf", "Hf"], "cartesian_positions_angstrom": [[-9.579, 9.169, -15.959], [-4.178, 7.834, -15.872], [-7.331, 6.785, -15.01], [-2.854, 2.346, -15.784], [-5.348, 4.474, -15.704], [0.116, 3.624, -15.444], [-2.34, 5.484, -15.168], [-6.46, 10.236, -15.432], [4.07, 4.688, -15.291], [-8.581, 10.671, -14.21], [-5.449, 8.586, -13.745], [1.947, 4.721, -13.754], [-3.906, 3.858, -13.651], [-10.261, 8.079, -13.65], [1.613, 2.209, -13.228], [-1.532, 2.863, -13.05], [-4.711, 6.223, -13.028], [-0.275, 5.703, -12.892], [-7.827, 8.785, -12.648], [-2.531, 8.171, -13.117], [4.187, 3.815, -12.221], [-7.4, 6.31, -12.287], [0.017, 2.037, -11.206], [-6.433, 10.4, -10.447], [-2.465, 6.256, -10.607], [-2.64, 2.024, -10.312], [-5.647, 6.209, -10.173], [-10.06, 10.438, -10.244], [-10.356, 8.284, -8.877], [2.084, 4.178, -8.789], [-2.19, 4.21, -8.953], [-2.104, 8.268, -8.893], [-6.206, 8.359, -8.873], [0.036, 0.041, -7.374], [-4.13, 8.378, -7.367], [-8.283, 8.324, -7.369], [-0.096, 4.154, -7.435], [-4.201, 4.145, -7.379], [-0.001, 2.108, -5.902], [-8.338, 6.265, -5.881], [-8.341, 10.441, -5.925], [-0.004, 6.23, -5.913], [-4.183, 6.259, -5.914], [-6.262, 10.436, -4.428], [-2.087, 6.262, -4.428], [-6.262, 6.262, -4.428], [2.087, 2.087, -4.428], [-2.087, 2.087, -4.428], [-10.436, 8.349, -2.952], [-6.262, 4.174, -2.952], [-6.262, 8.349, -2.952], [2.087, 4.174, -2.952], [-2.087, 4.174, -2.952], [-4.174, 8.349, -1.476], [0.0, 4.174, -1.476], [-4.174, 4.174, -1.476], [-8.349, 8.349, -1.476], [0.0, 0.0, -1.476], [-8.349, 6.262, 0.0], [0.0, 6.262, 0.0], [-4.174, 6.262, 0.0], [-8.349, 10.436, 0.0], [0.0, 2.087, 0.0], [-2.087, 6.262, 1.476], [2.087, 2.087, 1.476], [-2.087, 2.087, 1.476], [-6.262, 6.262, 1.476], [-6.262, 10.436, 1.476], [-6.262, 4.174, 2.952], [2.087, 4.174, 2.952], [-2.087, 4.174, 2.952], [-6.262, 8.349, 2.952], [-10.436, 8.349, 2.952], [0.0, 4.174, 4.428], [-8.349, 8.349, 4.428], [0.0, 0.0, 4.428], [-4.174, 4.174, 4.428], [-4.174, 8.349, 4.428], [-0.029, 6.256, 5.961], [-8.306, 10.435, 5.881], [-0.05, 2.127, 5.942], [-4.177, 6.237, 5.934], [-8.318, 6.252, 5.859], [2.111, 2.103, 7.297], [-6.291, 6.287, 7.391], [-6.196, 10.353, 7.338], [-2.147, 2.193, 7.435], [-2.114, 6.189, 7.454], [-10.302, 8.306, 8.701], [-2.348, 8.33, 8.801], [-6.293, 8.333, 8.922], [2.389, 4.236, 8.882], [-2.307, 4.244, 9.199], [-8.045, 12.001, 10.358], [-8.42, 8.614, 10.4], [-4.285, 8.204, 10.513], [-4.808, 4.409, 10.58], [1.4, 2.556, 10.617], [-1.644, 2.211, 10.681], [0.258, 5.749, 11.116], [-2.035, 5.268, 11.752], [-9.013, 6.442, 12.714], [-8.934, 10.394, 12.841], [-5.651, 6.687, 12.924], [0.387, 1.108, 12.944], [1.229, 4.378, 13.099], [-2.848, 8.155, 13.161], [-3.869, 3.245, 13.157], [-1.222, 3.126, 13.372], [-7.608, 8.25, 13.675], [-11.09, 7.344, 13.842], [-3.514, 5.756, 13.881], [-1.317, 5.37, 15.067], [-9.614, 8.722, 15.426], [-6.303, 9.57, 15.416], [-2.443, 1.875, 15.576], [-7.434, 6.276, 15.449], [-8.807, 11.997, 15.554], [0.672, 2.684, 15.546], [-5.09, 4.381, 15.514], [-4.011, 7.384, 15.878], [-10.942, 7.376, 17.972], [-7.636, 8.403, 17.977], [-0.644, 1.441, 18.047], [-10.065, 10.635, 18.032], [-3.02, 3.951, 17.889], [0.191, 4.517, 17.96], [-5.539, 5.893, 18.021], [-1.824, 6.919, 17.988], [-4.562, 9.411, 18.076], [-9.598, 8.73, 20.435], [-6.455, 9.769, 20.602], [0.709, 2.847, 20.72], [-8.618, 12.035, 20.411], [-1.632, 5.025, 20.411], [-2.698, 1.867, 20.379], [-3.974, 7.326, 20.29], [-4.898, 4.166, 20.555], [-7.196, 6.536, 20.394], [-10.95, 7.799, 23.042], [-7.883, 8.122, 22.903], [-0.97, 1.182, 22.877], [-9.559, 10.607, 22.939], [-2.79, 3.719, 22.911], [0.11, 5.041, 23.032], [-5.406, 6.25, 22.896], [-2.336, 6.886, 22.858], [-4.289, 9.207, 22.708]]}, "structure_relaxed_in_r2scan": {"lattice_angstrom": [[4.174, 4.174, 0.0], [-12.523, 8.349, 0.0], [-2.222, 1.855, 40.802]], "species": ["Hf", "Hf", "Hf", "Hf", "Hf", "Hf", "Hf", "Hf", "Hf", "P", "P", "P", "P", "P", "Hf", "Hf", "Hf", "Hf", "Hf", "Hf", "Hf", "P", "P", "In", "In", "In", "In", "In", "P", "P", "P", "P", "P", "In", "In", "In", "In", "In", "P", "P", "P", "P", "P", "In", "In", "In", "In", "In", "P", "P", "P", "P", "P", "In", "In", "In", "In", "In", "P", "P", "P", "P", "P", "In", "In", "In", "In", "In", "P", "P", "P", "P", "P", "In", "In", "In", "In", "In", "P", "P", "P", "P", "P", "In", "In", "In", "In", "In", "P", "P", "P", "P", "P", "In", "In", "In", "In", "In", "Hf", "P", "Hf", "Hf", "Hf", "Hf", "Hf", "Hf", "Hf", "Hf", "P", "P", "P", "P", "Hf", "Hf", "Hf", "Hf", "Hf", "Hf", "Hf", "Hf", "Hf", "Hf", "Hf", "Hf", "Hf", "Hf", "Hf", "Hf", "Hf", "Hf", "Hf", "Hf", "Hf", "Hf", "Hf", "Hf", "Hf", "Hf", "Hf", "Hf", "Hf", "Hf", "Hf", "Hf", "Hf", "Hf", "Hf", "Hf"], "cartesian_positions_angstrom": [[-9.516, 8.974, -16.009], [-4.136, 7.764, -15.92], [-7.318, 6.655, -15.015], [-2.814, 2.264, -15.805], [-5.315, 4.388, -15.72], [0.106, 3.546, -15.449], [-2.302, 5.417, -15.197], [-6.449, 10.117, -15.45], [4.105, 4.677, -15.277], [-8.586, 10.639, -14.299], [-5.393, 8.506, -13.797], [1.9, 4.632, -13.714], [-3.826, 3.81, -13.693], [-10.256, 8.001, -13.714], [1.665, 2.1, -13.209], [-1.463, 2.754, -13.091], [-4.672, 6.157, -13.032], [-0.314, 5.744, -12.894], [-7.802, 8.759, -12.729], [-2.526, 8.126, -13.126], [4.154, 3.755, -12.254], [-7.353, 6.292, -12.306], [0.041, 1.96, -11.211], [-6.526, 10.393, -10.424], [-2.307, 6.293, -10.55], [-2.659, 2.044, -10.33], [-5.586, 6.224, -10.19], [-10.046, 10.462, -10.235], [-10.369, 8.294, -8.88], [2.076, 4.207, -8.791], [-2.178, 4.209, -8.943], [-2.095, 8.308, -8.871], [-6.211, 8.357, -8.873], [0.032, 0.048, -7.383], [-4.14, 8.393, -7.367], [-8.298, 8.307, -7.376], [-0.087, 4.14, -7.43], [-4.196, 4.153, -7.366], [-0.001, 2.102, -5.892], [-8.34, 6.267, -5.871], [-8.342, 10.437, -5.931], [-0.006, 6.23, -5.908], [-4.181, 6.27, -5.908], [-6.262, 10.436, -4.428], [-2.087, 6.262, -4.428], [-6.262, 6.262, -4.428], [2.087, 2.087, -4.428], [-2.087, 2.087, -4.428], [-10.436, 8.349, -2.952], [-6.262, 4.174, -2.952], [-6.262, 8.349, -2.952], [2.087, 4.174, -2.952], [-2.087, 4.174, -2.952], [-4.174, 8.349, -1.476], [0.0, 4.174, -1.476], [-4.174, 4.174, -1.476], [-8.349, 8.349, -1.476], [0.0, 0.0, -1.476], [-8.349, 6.262, 0.0], [0.0, 6.262, 0.0], [-4.174, 6.262, 0.0], [-8.349, 10.436, 0.0], [0.0, 2.087, 0.0], [-2.087, 6.262, 1.476], [2.087, 2.087, 1.476], [-2.087, 2.087, 1.476], [-6.262, 6.262, 1.476], [-6.262, 10.436, 1.476], [-6.262, 4.174, 2.952], [2.087, 4.174, 2.952], [-2.087, 4.174, 2.952], [-6.262, 8.349, 2.952], [-10.436, 8.349, 2.952], [0.0, 4.174, 4.428], [-8.349, 8.349, 4.428], [0.0, 0.0, 4.428], [-4.174, 4.174, 4.428], [-4.174, 8.349, 4.428], [-0.017, 6.252, 5.968], [-8.287, 10.433, 5.867], [-0.062, 2.118, 5.928], [-4.175, 6.242, 5.933], [-8.319, 6.262, 5.863], [2.115, 2.111, 7.243], [-6.285, 6.308, 7.402], [-6.195, 10.386, 7.359], [-2.135, 2.178, 7.473], [-2.107, 6.205, 7.463], [-10.355, 8.36, 8.726], [-2.328, 8.353, 8.803], [-6.294, 8.368, 8.935], [2.366, 4.152, 8.898], [-2.303, 4.246, 9.21], [-8.088, 11.937, 10.389], [-8.422, 8.549, 10.409], [-4.264, 8.251, 10.527], [-4.829, 4.449, 10.634], [1.462, 2.409, 10.591], [-1.614, 2.206, 10.699], [0.279, 5.714, 11.101], [-2.028, 5.238, 11.737], [-9.014, 6.501, 12.701], [-8.856, 10.309, 12.879], [-5.666, 6.654, 12.875], [0.39, 1.053, 12.912], [1.207, 4.289, 13.066], [-2.832, 8.123, 13.169], [-3.862, 3.183, 13.147], [-1.221, 3.097, 13.327], [-7.62, 8.215, 13.767], [-11.042, 7.382, 13.937], [-3.545, 5.721, 13.848], [-1.34, 5.341, 15.029], [-9.584, 8.765, 15.662], [-6.216, 9.528, 15.385], [-2.429, 1.731, 15.588], [-7.387, 6.18, 15.42], [-8.858, 11.877, 15.557], [0.696, 2.663, 15.529], [-5.115, 4.317, 15.472], [-4.0, 7.328, 15.931], [-11.119, 7.144, 17.904], [-7.437, 8.273, 17.903], [-0.543, 1.366, 18.006], [-10.145, 10.767, 18.141], [-3.055, 3.883, 17.803], [0.077, 4.385, 17.885], [-5.552, 5.714, 17.959], [-1.772, 6.783, 17.95], [-4.585, 9.471, 18.102], [-9.52, 8.501, 20.199], [-6.592, 9.778, 20.604], [0.554, 2.826, 20.741], [-8.452, 12.196, 20.371], [-1.673, 4.914, 20.332], [-2.802, 1.721, 20.256], [-3.952, 7.224, 20.137], [-4.953, 4.142, 20.528], [-7.04, 6.584, 20.316], [-11.018, 7.815, 22.942], [-7.995, 8.04, 22.832], [-1.12, 1.093, 22.778], [-9.568, 10.53, 22.626], [-2.837, 3.648, 22.778], [0.006, 4.994, 22.975], [-5.441, 6.271, 22.812], [-2.397, 6.812, 22.737], [-4.279, 9.171, 22.503]]}}], "notes_on_the_results": {"notes": ["in cells 1, 2 and 3 the two interfaces together are rich in the semiconductor's anions, as the search could choose among a face's endings and add atoms; a real contact with fewer to draw on could have another barrier", "at electron barriers under 0.09 eV the Fermi level is inside r²SCAN's own conduction band, whose electrons may hold the barrier up", "in all of its cells the two crystals have mixed, so the interface isn't abrupt: the barrier there is that of the mixed layer found, and not of the contact's own crystal and face, and the interface energy includes the heat of that reaction, as far as this thin cell and short search let it go", "the search could add or remove atoms at the chemical potentials given, as if from a reservoir, and the interface energy includes what that gained; had the two crystals been their only source, with pure elements left over, the same cells would give −1.00 J/m², or less if those elements reacted in turn"]}, "run_times": ["structure search with the learned potential PET-MAD, 4 runs (89 to 185 atoms): 438 to 914 s each on 16 vCPUs (AMD EPYC, Intel Xeon).", "r²SCAN relaxation in our DFT code, 3 runs (89 to 185 atoms): 90 to 680 s each on 16 vCPUs (AMD EPYC).", "r²SCAN single point in our DFT code (185 atoms): 1,406 s on 60 vCPUs (AMD EPYC).", "r²SCAN single point in our DFT code, 2 runs (89 to 148 atoms): 222 to 376 s each on 16 vCPUs (AMD EPYC)."]}